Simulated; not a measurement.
{"formula": "MgFeGa4O8", "space_group": "Cm", "property": "magnetic ground state among collinear orders", "method": {"name": "r²SCAN+U (U = 2.5 eV on Fe)", "program": "dft", "known_error": "On oxides and halides with a U in our tests, it told rightly whether a magnet has a net moment or is an antiferromagnet in 158 of 184, missed measured ordered moments by 0.3 μB on average, and gave an order to 10 of 11 that really have none. Its competing phases and elements may have used one too. Put on one zero, their energies agreed within 0.13 meV per atom in nine of ten, but about one magnetic run in fifty ended in another state."}, "notes": ["The moments are spins alone, and a site's is that within a sphere whose radius is about 0.4 of its atom's shortest bond.", "A label such as O6 counts that element's sites, in the structure's order.", "In our tests on oxides, the gap in r²SCAN with a U missed measured ones by 0.5 eV on average, and was about as often too wide as too narrow.", "With a U, an order of the d orbitals can distort a crystal far more than it really does."], "caution": "Some of these results are doubtful; see the notes after them.", "values": {"magnetic_order": "antiferromagnetic", "kind_of_order_is_decided_in_this_method": true, "net_moment_μB_per_formula_unit": 0.0, "site_moments_μB": {"Fe": [3.43, -3.43], "O6": [0.03, -0.03], "O5": [0.04, -0.04], "O1": [0.03, -0.03]}, "list_of_orders": [{"order": "the ground state's order (spins opposed in all of the Fe–Fe pairs at 5.89 Å and 2/5 at 5.91 Å)", "energy_meV_per_magnetic_atom": -4.6}, {"order": "spins opposed in all of the Fe–Fe pairs at 5.89 Å and 3/5 at 5.91 Å", "energy_meV_per_magnetic_atom": -4.4}, {"order": "spins opposed in none of the Fe–Fe pairs at 5.89 Å and 4/5 at 5.91 Å", "energy_meV_per_magnetic_atom": -3.9}, {"order": "spins opposed in none of the Fe–Fe pairs at 5.89 Å and 3/5 at 5.91 Å", "energy_meV_per_magnetic_atom": -2.7}, {"order": "parallel spins", "energy_meV_per_magnetic_atom": 0}]}, "structure": {"cell": {"a": 10.239, "b": 5.908, "c": 5.887, "beta": 124.94}, "sites": [["Mg", "2a", 0, 0, 0], ["Fe", "2a", 0.377, 0, 0.1314], ["Ga", "2a", 0.3757, 0, 0.6394], ["Ga", "2a", 0.7585, 0, 0.2763], ["Ga", "4b", 0.1313, 0.2439, 0.6383], ["O", "2a", 0.1277, 0, 0.8536], ["O", "2a", 0.1382, 0, 0.4096], ["O", "2a", 0.6228, 0, 0.8728], ["O", "2a", 0.6301, 0, 0.4102], ["O", "4b", 0.3627, 0.2349, 0.8576], ["O", "4b", 0.3898, 0.2407, 0.407]], "relaxed_in": "r²SCAN+U (U = 2.5 eV on Fe)", "starting_structure": "a calculated one from the Alexandria database"}, "ground_state": {"method": "r²SCAN+U", "program": "dft", "energy_above_hull_meV_per_atom": 46}, "notes_on_the_results": {"notes": ["By their coarse meshes of k-points, the list's energies can be several meV off.", "The crystal's structure is within 0.1 Å of space group R3m.", "The crystal's relaxation began in space group R3m with 14 atoms in the primitive cell, and didn't keep that symmetry.", "Spins are opposed in all of the Fe–Fe pairs at 5.89 Å and in 2/5 at 5.91 Å. The spins form alternating (001) layers, 4.8 Å apart.", "This is the lowest state found from seven collinear starts. The list's distances and energies, per Fe, are from rougher runs with fewer k-points, on the structure relaxed from parallel spins. With the two compared states relaxed and with the full k-points, this state lies 4.6 meV per Fe below parallel spins. The list leaves out the state without moments, which lies at +1177.", "The electrons with a U may settle in several states, and this is the lowest that a search found in this cell. The orbitals with a U have less symmetry than the starting structure, and the atoms were free to follow."]}}